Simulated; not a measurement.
{"formula": "Rb3Bi3UTe8", "space_group": "R-3m", "property": "magnetic ordering temperature, exchange couplings and magnons", "method": {"name": "r²SCAN linear response, with a classical Monte Carlo", "program": "The DFT code and UppASD 6.0.2", "known_error": "Our tests had too few crystals with such spins to give its error."}, "notes": ["These values belong to the calculated collinear order, which may well not be the real one, and another order would have others.", "The spins are turned slightly, with all the electrons free to relax, and the energy is mapped on E = −Σ J e·e over pairs of unit vectors, so a positive J favours parallel spins.", "The response is on a k-mesh of 30 points, with 312 empty bands and a smearing of 0.05 eV.", "The Curie–Weiss temperature is much rougher than an ordering temperature, and can have the wrong sign where couplings compete.", "With the same couplings, quantum spins S would have mean-field and Curie–Weiss temperatures (S + 1)/S times as large as these classical ones.", "The remaining notes are on the crystal's structure and ground state.", "A partly filled 5f shell has several states in r²SCAN, and a calculation can end in one that is up to 0.1 eV per atom above the lowest, with another gap and another ranking of the magnetic orders.", "The ground state's moments on uranium are the spins alone, without the orbital moments that spin–orbit coupling brings. The real moments on uranium, and their order, may be quite different, or they may vanish.", "The ground state's band edges weren't searched for again with spin–orbit coupling, so its gap with that may be too wide. The ground state's two gaps alone don't show whether spin–orbit coupling has inverted the bands.", "With moments on an open 5f shell, the gap in r²SCAN+rVV10 was typically one to two thirds of HSE06's in our tests, both without spin–orbit coupling, which may narrow them.", "With spin–orbit coupling a gap in r²SCAN+rVV10 is usually too narrow, unless the bands are inverted, so it needn't be nearer the real one than the gap without.", "r²SCAN+rVV10 can choose the wrong magnetic order, or give one to a crystal that really has none."], "caution": "Some of these results are doubtful; see the notes after them.", "structure": {"cell": {"a": 9.006, "c": 25.851}, "sites": [["Rb", "9d", 0.5, 0, 0.5], ["Bi", "9e", 0.5, 0, 0], ["U", "3a", 0, 0, 0], ["Te", "6c", 0, 0, 0.2648], ["Te", "18h", 0.1642, 0.8358, 0.0671]], "relaxed_in": "r²SCAN+rVV10", "starting_structure": "a calculated one from the Alexandria database"}, "values": {"neel_temperature_K": null}, "ground_state": {"method": "r²SCAN+rVV10", "program": "dft", "energy_above_hull_meV_per_atom": 27, "magnetic_order": "antiferromagnetic", "kind_of_order_is_decided_in_this_method": false}, "notes_on_the_results": {"notes": ["Because of the f moments of U, none of the figures below is given as a value.", "In this calculation it is an insulator. Its spins are U 2.00 μB, with what they induce around them. Spin–orbit coupling is left out, and the functional describes the f moments of U badly, so what follows may be far from the truth.", "The chief couplings in meV, each with the first atom's number of such neighbours and how their spins lie: U–U −0.38 (2 at 9.01 Å, parallel), −0.22 (4 at 9.01 Å, opposed), −0.05 (4 at 10.06 Å, parallel), +0.01 (2 at 10.06 Å, opposed).", "All of one atom's couplings add up to: U −0.03 meV. In such a sum each counts as positive where it favours this order. The model fades them out between 7 and 14 Å, and each sum is of the faded ones, though the chief couplings are given whole. Pairs that the crystal's symmetry relates have different couplings in this order, which no Heisenberg model on a rigid lattice would give. One cause may be that the order strains the cell, so that the pairs' lengths differ from those listed by up to 0.03 Å. The couplings are therefore averaged, and then add up to: U +0.40 meV. In the model, parallel spins lie 0.93 meV per spin above this order, with the structure held.", "Cooled in UppASD, the model ends in a spiral or canted state, 0.13 meV per spin below this order. That gain is 39.9% of the cooled state's energy. In that state the U–U pairs at 9.01 Å that are parallel in this order have a mean cosine of −0.50, and the U–U pairs at 9.01 Å that are opposed in this order have a mean cosine of −0.50. That is for the averaged couplings. With those that were calculated, a small turn lowers this order's energy markedly, so a canted state or another order may lie lower.", "In a classical Monte Carlo (UppASD) the cooled state orders at 0.87 K, against 2.6 K in mean field. That state isn't the collinear order that was calculated. Couplings from small turns may not hold so far from the calculated order, so they suggest only that turning some spins would lower it. In two directions or three the order has next to no stiffness against a slow twist, since its couplings are weak there, or cancel. The Monte Carlo's figure then rests on what little holds the order together, and on the shape of the sample that was simulated, so it isn't given as a value. Whether and where the real crystal orders would also depend on quantum fluctuations and on the anisotropy, which is left out. The Curie–Weiss temperature is −5.7 K for these classical spins.", "In our tests this response put near neighbours' couplings up to about 4 meV too far in favour of the order that it started from. With couplings as weak as these, that can decide whether the order is stable, and raise its temperature and its magnons' energies and speeds.", "The remaining notes are on the crystal's structure and ground state.", "The magnetic order is undecided, since the lowest states are too close to rank with confidence.", "In its magnetic order, a distortion strains the crystal by up to 0.4%, which is averaged out in the structure that is given."]}, "run_times": {"this_property": ["r²SCAN single point (30 atoms, 15 k-points, spin-polarised, light settings): 37 s on 16 vCPUs (Intel Xeon).", "r²SCAN single point with exchange couplings (30 atoms, 30 k-points, spin-polarised): 21 min on 32 vCPUs (Intel Xeon).", "UppASD, classical Heisenberg Monte Carlo temperature scan with the model's ground state (2 spins and 18 couplings per cell, supercells of some thousands of spins): 21 s on 16 vCPUs (AMD EPYC).", "Together these used 11 vCPU-hours."]}}